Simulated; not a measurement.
{"formula": "Ti3PtC2", "space_group": "P6_3/mmc", "property": "plasma frequency and Fermi velocity", "method": {"name": "r²SCAN", "program": "The DFT code and BoltzTraP2 26.3.1", "known_error": "In our tests on 28 metals, its plasma frequencies missed the measured ones by 13% in the median and were mostly too high, most of all in the magnets Fe and FeSn, at 1.7 and 2.6 times the measured."}, "notes": ["BoltzTraP2 interpolated the bands from 1986 irreducible k-points. The sums over the Fermi surface are at 300 K, without spin–orbit coupling. The plasma frequency is Drude's, unscreened. All electrons are taken to have one mean free path λ, which isn't calculated. Correlations that make electrons heavier are left out."], "values": {"plasma_frequency_eV": 3.93, "rms_fermi_velocity_1e5_m_per_s": 3.54, "resistivity_times_mean_free_path_1e-16_ohm_m2": 12.1, "lowest_plasma_frequency_eV": 3.35, "highest_plasma_frequency_eV": 4.19, "resistivity_times_mean_free_path_along_best_axis_1e-16_ohm_m2": 10.8, "resistivity_times_mean_free_path_along_worst_axis_1e-16_ohm_m2": 15.7}, "structure": {"cell": {"a": 3.041, "c": 18.176}, "sites": [["Ti", "2a", 0, 0, 0], ["Ti", "4f", "1/3", "2/3", 0.1332], ["Pt", "2b", 0, 0, 0.25], ["C", "4f", "1/3", "2/3", 0.5713]], "relaxed_in": "r²SCAN", "starting_structure": "a calculated one, made by putting other elements into a structure from the Materials Project or the Crystallography Open Database and relaxing it with the learned potential PET-OMat"}, "ground_state": {"method": "r²SCAN", "program": "dft", "energy_above_hull_meV_per_atom": 36, "magnetic_order": "none"}, "notes_on_the_results": {"notes": ["The plasma frequency is 4.19 eV in the ab plane and 3.35 along c, with a root mean square of 3.93. On their own k-mesh, these sums have 0.57 states per eV and atom at the Fermi level.", "The resistivity times λ is 10.8 × 10⁻¹⁶ Ω m² in the ab plane and 15.7 along c, with a harmonic mean of 12.1."]}, "run_times": {"this_property": ["r²SCAN single point with band energies (12 atoms, 507 k-points, bands at 54 k-points): 16 s on 4 vCPUs (AMD EPYC).", "r²SCAN single point with band energies, 9 runs (12 atoms, 507 k-points): from 9 s (bands at 273 k-points) to 27 s (bands at 993 k-points) on 16 vCPUs (AMD EPYC), summing to 2.3 min.", "BoltzTraP2, band interpolation and Boltzmann transport, 5 runs (12 atoms, 5 bands): from 5 s (54 irreducible k-points) to 35 s (1,986 irreducible k-points) on 4 vCPUs (AMD EPYC), summing to 61 s.", "Together these used 42 vCPU-minutes."]}}